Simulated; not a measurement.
{"formula": "Sr2NiAuP2", "space_group": "P-6m2", "property": "optical response and colour of a metal", "method": {"name": "r²SCAN", "program": "dft", "known_error": "In our tests on 21 metals, its reflectance near 633 nm missed the measured one by 4 percentage points in the median, but by 19 to 28 in copper, TiN and AuAl₂, and in an earlier test by 38 in VN."}, "notes": ["The spectrum is that of independent particles, without local fields or spin–orbit coupling. The free electrons' damping isn't calculated, but taken as 0.1 eV. The transitions between bands are smeared by 0.1 eV, and their lifetimes, which would smooth peaks and dips, are left out.", "A reflectance is a flat surface's at normal incidence, and the colour is that of its mirror reflection in daylight. They and ε are means over polarisations. The film is free-standing and has that mean ε, and the sunlight is AM1.5G. The sphere is far smaller than the wavelength, and a value for a range is a mean over photon energy. The dip is the lowest clear local minimum from 390 to 750 nm, and its place is only rough.", "The lowest plasmon is taken as the first energy at which ε₁ rises through zero with an ε₂ under 2, or under 5 if that zero is sharp. The strongest peak of energy loss can lie far higher. Over 8 eV ε₁ often grazes zero, so the plasmon can be many eV wide, and another zero could have counted. Its energy hasn't been tested against measurement."], "structure": {"cell": {"a": 4.126, "c": 8.814}, "sites": [["Sr", "2g", 0, 0, 0.2359], ["Ni", "1c", "1/3", "2/3", 0], ["Au", "1f", "2/3", "1/3", 0.5], ["P", "1d", "1/3", "2/3", 0.5], ["P", "1e", "2/3", "1/3", 0]], "relaxed_in": "r²SCAN", "starting_structure": "a calculated one from the Open Quantum Materials Database"}, "values": {"unscreened_plasma_energy_of_free_electrons_eV": 3.53, "least_unscreened_plasma_energy_over_polarisations_eV": 0.33, "polarisation_of_plasmon_and_onset": "across c", "lowest_plasmon_eV": 13.52, "interband_onset_eV": null, "reflectance_percent": {"450 nm": 30, "550 nm": 38, "633 nm": 34, "650 nm": 34}, "permittivity_at_633_nm": {"ε1": 5.0, "ε2": 7.8}, "dip_in_reflectance": {"wavelength_nm": 720, "reflectance_percent": 33}, "interband_ε2": {"0.5 eV": 6.4, "0.75 eV": 17, "1 eV": 13, "1.25 eV": 11, "1.5 eV": 7.3, "2 eV": 7.9, "3 eV": 5.9, "5 eV": 5.9}, "colour_CIELAB": {"L*": 68, "a*": -7, "b*": 9, "C*": 11}, "sunlight_absorbed_by_an_opaque_piece_percent": 58, "daylight_through_a_10_nm_film_percent": 44, "width_of_hyperbolic_range_eV": 0.23, "absorption_of_a_small_sphere_in_water_um2_per_um3": {"400 to 700 nm": 20, "700 to 1350 nm": 9.3}, "mean_interband_ε2_from_800_to_2500_nm": 12}, "ground_state": {"method": "r²SCAN", "program": "dft", "energy_above_hull_meV_per_atom": 68, "magnetic_order": "none"}, "notes_on_the_results": {"notes": ["The free electrons' plasma energy is 3.53 eV (4.3 across c and 0.3 along c). The plasmon is given for light polarised across c, where the crystal conducts best. That polarisation's ε₁ first rises through zero at 1.68 eV, but with an ε₂ of 7.0 that is too damped to count as a plasmon. The lowest zero that is sharp, or has little loss, is the plasmon at 13.52 eV.", "Up to 8 eV, the mean ε₂ of the transitions between bands has local peaks of 21 at 0.7 eV, 9.7 at 2.2 eV, 7.3 at 4.0 eV and 6.9 at 6.1 eV. For light polarised across c, the ε₂ of the transitions between bands is already over 1 at 0.3 eV, the lowest energy that is looked at, so no onset is given. A clear window, in which it stays under 1 just above the plasmon, is looked for only where the plasmon lies under 5 eV.", "At 633 nm, depending on the polarisation, it reflects 36% across c and 30% along c, a contrast of 6 points.", "Between 0.5 and 5 eV, a small sphere of it in water absorbs with its most prominent peak at 1.63 eV, where its cross-section for each volume is 16 μm² per μm³ and ε is −1.6 + 7.1i for the polarisation that absorbs most. By 5 eV that cross-section has risen further, to 41. The sphere's plasmon needs ε₁ near −3.5 and a small ε₂.", "From 0.3 eV, the lowest energy that is looked at, to 0.53 eV the crystal is hyperbolic: ε₁ is negative for one polarisation and positive for another, and in both larger in size than ε₂. The loss matters least at 0.36 eV, where ε is −107 + 38i across c and 10 + 0.37i along c. Its upper end is set by the negative ε₁, and just beyond it ε is −25 + 26i across c."]}, "run_times": {"this_property": ["r²SCAN single point with independent-particle optics (6 atoms, 605 k-points, 87 bands, k·p interpolation between the k-points): 55 s on 4 vCPUs (AMD EPYC)."]}}